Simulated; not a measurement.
{"formula": "Sr2CoPdN", "space_group": "P4/mmm", "property": "optical response and colour of a metal", "method": {"name": "r²SCAN", "program": "dft", "known_error": "In our tests on 21 metals, its reflectance near 633 nm missed the measured one by 4 percentage points in the median, but by 19 to 28 in copper, TiN and AuAl₂, and in an earlier test by 38 in VN."}, "notes": ["The spectrum is that of independent particles, without local fields or spin–orbit coupling. The free electrons' damping isn't calculated, but taken as 0.1 eV. The transitions between bands are smeared by 0.1 eV, and their lifetimes, which would smooth peaks and dips, are left out.", "A reflectance is a flat surface's at normal incidence, and the colour is that of its mirror reflection in daylight. They and ε are means over polarisations. The film is free-standing and has that mean ε, and the sunlight is AM1.5G. The sphere is far smaller than the wavelength, and a value for a range is a mean over photon energy.", "These are the figures of the magnetic order that is given, and can change much with that order. The plasma energy and colour can be far off if the moments are false.", "The remaining notes are on the crystal's structure and ground state.", "r²SCAN can give a metal moments that are too large, or that the real one lacks, and can choose the wrong order."], "caution": "Some of these results are doubtful; see the notes after them.", "values": {"unscreened_plasma_energy_of_free_electrons_eV": null, "polarisation_of_plasmon_and_onset": "none, as they are those of the mean ε", "lowest_plasmon_eV": null, "interband_onset_eV": null, "reflectance_percent": {"450 nm": 47, "550 nm": 45, "633 nm": 48, "650 nm": 48}, "permittivity_at_633_nm": {"ε1": 2.1, "ε2": 17}, "interband_ε2": {"0.5 eV": 17, "0.75 eV": 23, "1 eV": 24, "1.25 eV": 13, "1.5 eV": 13, "2 eV": 16, "3 eV": 10, "5 eV": 3.0}, "colour_CIELAB": {"L*": 73, "a*": 3, "b*": -1, "C*": 3}, "sunlight_absorbed_by_an_opaque_piece_percent": 54, "daylight_through_a_10_nm_film_percent": 32, "width_of_hyperbolic_range_eV": 0.0, "absorption_of_a_small_sphere_in_water_um2_per_um3": {"400 to 700 nm": 19, "700 to 1350 nm": 6.0}, "mean_interband_ε2_from_800_to_2500_nm": 18}, "structure": {"cell": {"a": 5.36, "c": 3.562}, "sites": [["Sr", "2e", 0, 0.5, 0.5], ["Co", "1a", 0, 0, 0], ["Pd", "1c", 0.5, 0.5, 0], ["N", "1b", 0, 0, 0.5]], "relaxed_in": "r²SCAN", "starting_structure": "a calculated one from the Alexandria database"}, "ground_state": {"method": "r²SCAN", "program": "dft", "energy_above_hull_meV_per_atom": 39, "magnetic_order": "antiferromagnetic"}, "notes_on_the_results": {"notes": ["In this method it is a semimetal, whose few free carriers depend on how the Fermi level is smeared. Their plasma energy comes out about 1.2 eV (0.9 across c and 1.7 along c), which is too rough to count as a value, and the plasmon gets none either.", "Up to 8 eV, the mean ε₂ of the transitions between bands has local peaks of 27 at 0.9 eV and 19 at 1.8 eV. It is already over 1 at 0.3 eV, the lowest energy that is looked at, so no onset is given.", "At 633 nm, by axis, ε is 5.2 + 13i across c and −3.9 + 24i along c. Depending on the polarisation, it reflects 42% across c and 60% along c, a contrast of 18 points.", "Between 0.5 and 5 eV, a small sphere of it in water absorbs with its most prominent peak at 4.20 eV, where its cross-section for each volume is 87 μm² per μm³ and ε is −1.3 + 3.8i. The sphere's plasmon needs ε₁ near −3.5 and a small ε₂.", "From 1.90 eV to 2.89 eV, ε₁ is negative for one polarisation and positive for another, and that is the widest of several such stretches. But to count as hyperbolic it has to be larger in size than ε₂ in both, and no such range is 0.05 eV wide. Within that stretch it comes nearest at 2.08 eV, where ε is 4.4 + 13i across c and −4.1 + 18i along c.", "The remaining notes are on the crystal's structure and ground state.", "The ground state's bands, in r²SCAN, touch or overlap only slightly, and that functional can close a real gap."]}, "run_times": {"this_property": ["r²SCAN single point with independent-particle optics (10 atoms, 504 k-points, 252-point k-mesh for the optics, 161 bands, k·p interpolation between the k-points, spin-polarised): 86 s on 16 vCPUs (AMD EPYC)."]}}